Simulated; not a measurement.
{"formula": "ScP5", "space_group": "P2_1/m", "property": "large polarons", "method": {"name": "r²SCAN, by Fröhlich's model and Feynman's solution of it, from the band masses, the Born charges and the vibrations at Γ", "program": "dft", "known_error": "In our tests on six simple semiconductors and halides, the electrons' coupling lay within 20% of the value that follows from measurements in five (listed by Devreese, arXiv:cond-mat/0004497) and was half of it in CuCl (whose measured phonon we took from memory), and holes, edges of d or f bands and compounds of Pb, Bi or Po weren't tested."}, "notes": ["Masses are in electron masses, at the polar phonons' energy from each band edge, and α is the Fröhlich coupling. The model leaves out short-range forces, which can trap a carrier whatever its α.", "Here k is in the reciprocal vectors of the cell that is given."], "caution": "Some of these results are doubtful; see the notes after them.", "values": {"electron_frohlich_coupling": 0.114, "electron_polaron_binding_meV": 3.5, "electron_polaron_mass_m_e": 0.42, "hole_frohlich_coupling": 0.151, "hole_polaron_binding_meV": 4.6, "hole_polaron_mass_m_e": 0.74, "mean_longitudinal_polar_phonon_meV": 31}, "structure": {"cell": {"a": 4.824, "b": 9.172, "c": 5.213, "beta": 103.18}, "sites": [["Sc", "2e", -0.0054, 0.25, 0.3465], ["P", "2e", 0.2624, 0.25, 0.8835], ["P", "4f", 0.2778, 0.5273, 0.4045], ["P", "4f", 0.3825, 0.5949, 0.04]], "relaxed_in": "r²SCAN", "starting_structure": "a calculated one, made by putting other elements into a structure from the Materials Project or the Crystallography Open Database and relaxing it with the learned potential PET-OMat"}, "ground_state": {"method": "r²SCAN", "program": "dft", "energy_above_hull_meV_per_atom": 31, "magnetic_order": "none"}, "notes_on_the_results": {"notes": ["ε∞ is 13.91 and ε₀ is 15.8, and 1/ε∞ − 1/ε₀, as a mean over directions, is 0.00840. The longitudinal polar modes that screen most lie between 23 and 54 meV.", "Electrons, at a point near k = (0, 0.17, 0.5): the conductivity mass is 0.41, and α uses ⟨√m⟩² = 0.42. Summed over the polar modes, α is 0.11, and with a mean phonon of 31 meV the length √(ħ/2mω) is 17.3 Å. The polaron is bound by 3.5 meV, and its mass is 0.42.", "Holes, at the zone-boundary point k = (0.5, 0, 0): the conductivity mass is 0.72, and α uses ⟨√m⟩² = 0.73. Summed over the polar modes, α is 0.15, and with a mean phonon of 31 meV the length √(ħ/2mω) is 13.1 Å. The polaron is bound by 4.6 meV, and its mass is 0.74.", "With so narrow a calculated gap, ε∞ and a light band's mass can be far off, and the polarons' values with them.", "The remaining notes are on the crystal's structure and ground state.", "In r²SCAN, a gap as narrow as this crystal's is often half the real one, or less."]}, "run_times": {"this_property": ["r²SCAN DFPT Γ-point phonons, permittivity and Born charges with their ground state (12 atoms, 100 k-points, further k-points of its own for the field's response): 58 s on 16 vCPUs (AMD EPYC).", "r²SCAN single point with band energies, 2 runs (12 atoms, 100 k-points): 6 s (bands at 197 k-points) and 9 s (bands at 105 k-points) on 16 vCPUs.", "r²SCAN single point with band energies, 2 runs (12 atoms, 100 k-points): 6 s (bands at 5 k-points) and 20 s (bands at 1 k-point) on 4 vCPUs (Intel Xeon).", "Together these used 21 vCPU-minutes."]}}